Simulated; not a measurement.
{"formula": "Ag2Ta4O11", "space_group": "R-3c", "property": "point defect", "of": {"defect": "Ni on Ta's site", "site": ["Ta", "6b", 0, 0, 0]}, "method": {"name": "HSE06 supercell at one k-point, with the atoms held where r²SCAN left them after a search in PBEsol, and corrected for its size", "program": "VASP 6.6.1, with our DFT code for the band gap and the permittivities, and pydefect 0.10.1 for the correction", "known_error": "Twelve levels of V to Ni in five semiconductors, none an oxide or halide, lay 0.2 eV too near the valence band on average and up to 0.75."}, "notes": ["Only the nearest neighbours are listed, so longer bonds may be left out.", "The remaining notes are on the crystal's structure and ground state.", "r²SCAN puts Cu's and Ag's filled d levels too high, so such a compound's gap is typically 0.8 to 1.5 eV too narrow, and can close."], "caution": "Some of these results are doubtful; see the notes after them.", "values": {"host_band_gap_eV": 4.13, "stable_charges": [0, -1, -2, -3], "transition_levels": [{"charges": "0/-1", "above_valence_band_eV": 0.57, "below_conduction_band_eV": 3.56}, {"charges": "-1/-2", "above_valence_band_eV": 0.8, "below_conduction_band_eV": 3.33}, {"charges": "-2/-3", "above_valence_band_eV": 1.0, "below_conduction_band_eV": 3.13}]}, "structure": {"cell": {"a": 6.213, "c": 36.957}, "sites": [["Ag", "12c", 0, 0, 0.1707], ["Ta", "6b", 0, 0, 0], ["Ta", "18e", 0.3635, 0, 0.25], ["O", "12c", 0, 0, 0.0932], ["O", "18e", 0.752, 0, 0.25], ["O", "36f", 0.0347, 0.2768, 0.531]], "relaxed_in": "r²SCAN", "starting_structure": "a calculated one from the Materials Project"}, "ground_state": {"method": "r²SCAN", "program": "our DFT code", "energy_above_hull_meV_per_atom": 0, "magnetic_order": "none"}, "notes_on_the_results": {"notes": ["Charges from +1 to −4 were calculated, in a supercell of 102 atoms whose images lie 10.8 Å apart. There, at one mean-value k-point, away from Γ, VASP relaxed 25 defect structures with PBEsol, and then, with r²SCAN, the best at each charge that the defect held. A relaxation stops, often at its first step in the second functional, once it is predicted to gain under 4 meV more in the first or 8 meV in the second, and that gain is counted. One that runs out of steps may have up to 50 meV left. The size correction (after Kumagai and Oba) uses a static permittivity of 59 to 107 by axis. Of two sites it is on the one that is lowest at a charge of −3, by 0.04 eV in PBEsol. Its other charges were started only there, and on another site its levels may differ.", "VASP then ran HSE06 on six of the defect's structures and on the perfect cell, with the atoms held. Those are the states that were stable in r²SCAN or might become so, with any other spin that lay lowest in PBEsol but that neither of the two could hold, and the hybrid hasn't tested any other charge. The valence-band top is the perfect cell's highest level, moved by r²SCAN's step from its k-point to the true top, and the gap of 4.1 eV is HSE06's by our DFT code. These values leave out spin–orbit coupling, which narrows the ground state's gap by 0.04 eV.", "As the Fermi level rises through the gap, the defect's charge goes from 0 to −1, then −2, then −3. (0/−1) lies 0.57 eV above the valence-band top and 3.56 eV below the conduction-band bottom. (−1/−2) lies 0.80 eV above the valence-band top and 3.33 eV below the conduction-band bottom. (−2/−3) lies 1.00 eV above the valence-band top and 3.13 eV below the conduction-band bottom. No positive state was found to be stable in the gap (though the crossing (+1/0) lies only 0.12 eV inside the valence band).", "Counting from the valence-band top, the study from r²SCAN's energies, in the same gap, has (+1/0) at 0.79 eV; (0/−1) at 0.93 eV; (−1/−2) at 1.44 eV; (−2/−3) at 1.53 eV.", "At a charge of −3, with two unpaired electrons and 88% of the atoms' spin on one Ni, it has 6 O at 2.05 Å, where Ta had 6 O at 1.99 Å. At a charge of −2, with one unpaired electron and 78% of the atoms' spin on one Ni, it has 6 O at 1.90 to 2.08 Å, where Ta had 6 O at 1.99 Å. At a charge of −1, it has 6 O at 1.90 Å, where Ta had 6 O at 1.99 Å. At a charge of 0, with one unpaired electron and 82% of the atoms' spin on two O and one Ag, it has 6 O at 1.88 to 1.91 Å, where Ta had 6 O at 1.99 Å.", "At a charge of 0, HSE06 leaves a force of 0.8 eV/Å, net of any in the perfect cell, on an atom, so that state might gain up to some tenths of an eV by relaxing.", "Where Ni has a partly filled d or f shell, its levels are less sure, since its structures and spins come from semilocal functionals, and a hybrid too can misplace such a shell. Not every starting structure settled in the search for a distortion that traps a hole at a charge of −1, so a lower state at a charge of 0 may have been missed.", "The charges −1 and −2 are stable by 0.12 eV at most, which is within this method's error, so they may not all be stable. In such a compound of Ta, HSE06's gap may be too wide as well as too narrow, and the levels' depths err with it."]}, "run_times": {"this_property": ["Our DFT code, r²SCAN single point (34 atoms, 32 k-points): 22 s on 4 vCPUs (Intel Xeon Platinum 8259CL).", "Our DFT code, HSE06 single point with band energies (34 atoms, 32 k-points, bands at 2 k-points): 96 s on 16 vCPUs (AMD EPYC).", "Our DFT code, r²SCAN single point with band energies (34 atoms, 50 k-points, bands at 4 k-points): 31 s on 4 vCPUs (Intel Xeon Platinum 8124M).", "Our DFT code, r²SCAN DFPT Γ-point phonons, permittivity and Born charges with their ground state (34 atoms, 49 k-points, further k-points of its own for the field's response): 2.8 min on 16 vCPUs (AMD EPYC).", "pydefect, finite-size charge corrections, 42 runs: 2 to 4 s each on 4 vCPUs, summing to 1.7 min.", "Its runs, timed or not, include those on the perfect crystal, and the semilocal search for the defect's structures."]}}